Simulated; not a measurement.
{"formula": "Bi2O2S", "space_group": "I4/mmm", "property": "refractive index and optical absorption", "method": {"name": "r²SCAN with spin–orbit coupling, by independent particles, with the shift that would give HSE06's gap without the coupling, and without excitons, local fields or phonons", "program": "dft", "known_error": "In our tests it missed 15 measured gaps of compounds of Tl, Pb or Bi by 0.4 eV on average, mostly too low, and eight refractive indices were 4% too high."}, "notes": ["Each transition is smeared by 0.1 eV, which limits how well an onset is placed.", "The remaining notes are on the crystal's structure and ground state.", "Without spin–orbit coupling, the gap in r²SCAN of a compound of Pb, Bi or Po can be far wider than the real one, as it is in PbTe and Bi₂Te₃.", "With spin–orbit coupling a gap in r²SCAN is usually too narrow, so it needn't be nearer the real one than the gap without."], "caution": "Some of these results are doubtful; see the notes after them.", "structure": {"cell": {"a": 3.839, "c": 12.029}, "sites": [["Bi", "4e", 0, 0, 0.356], ["O", "4d", 0, 0.5, 0.25], ["S", "2a", 0, 0, 0]], "relaxed_in": "r²SCAN", "starting_structure": "a calculated one from the Alexandria database"}, "values": {"refractive_index_at_long_wavelengths": 3.19, "electronic_permittivity": 10.2, "refractive_index_at_589_nm": 4.04, "refractive_index_at_589_nm_by_polarisation": {"across c": 4.3, "along c": 3.45}, "birefringence_at_long_wavelengths": 0.311, "birefringence_at_589_nm": 0.855, "abbe_number": null, "onset_of_direct_absorption_at_1_per_μm_eV": 2.04, "onset_above_band_gap_eV": 0.75, "onset_of_direct_absorption_at_10_per_μm_eV": 2.26, "direct_absorption_at_589_nm_per_μm": 2.5, "efficiency_of_an_ideal_solar_cell_0.5_μm_thick_by_direct_absorption_percent": 12.5}, "ground_state": {"method": "r²SCAN", "program": "dft", "energy_above_hull_meV_per_atom": 0, "magnetic_order": "none"}, "notes_on_the_results": {"notes": ["Every transition is moved up by 0.37 eV, which without the coupling would make the least direct gap 2.36 eV, as in HSE06. The coupling narrows r²SCAN's least direct gap by 0.39 eV, to 1.60 eV, which the shift makes 1.97 eV. It narrows r²SCAN's band gap by 0.27 eV, and the same change turns the 1.55 eV in HSE06 into 1.28 eV.", "The absorption at 589 nm is rough: near that height above the edge, a sum on this k-mesh without the coupling is up to 120% off the converged absorption. The absorption that is given below without the coupling is the converged one.", "The polarisations' onsets lie close together: their spread, from where one reaches 1 per μm to where all do, is 0.01 eV.", "Up to 9 eV, the mean ε₂, smoothed, has peaks of 13 at 3.2 eV, 14 at 4.0 eV and 11 at 5.6 eV.", "Light of 589 nm lies above the direct gap, so the index there is the real part of a complex one, which we haven't tested and which can change fast with the wavelength. The mean index rises by 0.4138 from 656 to 486 nm, for an Abbe number of 7.4, which doesn't count, since the crystal absorbs at or near those wavelengths.", "Sunlight (AM1.5G) offers 36.2 mA/cm² above the band gap of 1.28 eV, of which a film 500 nm thick on a mirror, with no reflection at its front, absorbs 14.2 by direct transitions. With only the radiative loss of a perfect absorber with that gap, a film's efficiency would be 12.5%. With so indirect a gap a real film also absorbs with a phonon's help, as silicon does, and could be far more efficient.", "Without the coupling, by the same functional and shift, absorption would reach 1 per μm at 2.46 eV, which is 0.91 eV above its band gap of 1.55 eV; the spread between polarisations would be 0.08 eV; the index at 589 nm would be 3.39; a film's efficiency would be 7.8%."]}, "run_times": {"this_property": ["r²SCAN single point, 2 runs (5 atoms): 5 s (100 k-points) and 6 s (400 k-points) on 4 vCPUs (AMD EPYC).", "HSE06 single point with band energies (5 atoms, 147 k-points, bands at 6 k-points): 11 s on 16 vCPUs (AMD EPYC).", "r²SCAN+SOC single point with band energies (5 atoms, 100 k-points, with a search for the band edges over many further k-points): 6 s on 16 vCPUs (AMD EPYC).", "r²SCAN+SOC single point with independent-particle optics (5 atoms, 432 k-points, 54,000-point k-mesh for the optics, 38 empty bands): 11 min on 32 vCPUs (AMD EPYC).", "r²SCAN single point with independent-particle optics (5 atoms, 432 k-points, 54,000-point k-mesh for the optics, 19 empty bands): 2.0 min on 16 vCPUs (Intel Xeon).", "r²SCAN single point with independent-particle optics (5 atoms, 200 k-points, 19 empty bands): 22 s on 4 vCPUs (AMD EPYC).", "Together these used 6.4 vCPU-hours."]}}